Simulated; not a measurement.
{"formula": "RbMnF4", "space_group": "P2_1/c", "property": "effective masses", "method": {"name": "r²SCAN+U without spin–orbit coupling or phonons, as the bare bands' conductivity masses, averaged over each edge's carriers at 300 K", "program": "The DFT code and BoltzTraP2 26.3.1"}, "notes": ["A carrier's mass is the harmonic mean over directions.", "The distance to the next band is the least at one k-point, among the states within 0.1 eV of the edge.", "A density-of-states mass is that of one band with both spins which would hold as many carriers.", "The moments are held in their order, which a real crystal may have lost at 300 K. Another order, even of nearly the same energy, can halve or double a heavy mass.", "Values are capped at 50 mₑ. A heavier mass is only rough, and the interpolation's noise can make it far too light.", "These masses can depend strongly on the U, and with the same U two codes differed by a quarter in one of our tests. Real carriers in such a crystal may hop as small polarons, which are left out.", "Coordinates of k are in the reciprocal axes of the conventional cell.", "The remaining notes are on the crystal's structure and ground state.", "In our tests on five chlorides and bromides, the gap in r²SCAN with a U was up to 1.5 eV too narrow. We have tested no fluoride, whose gap may be several eV too narrow.", "r²SCAN+U can choose the wrong magnetic order, or give one to a crystal that really has none."], "caution": "Some of these results are doubtful; see the notes after them.", "structure": {"cell": {"a": 6.018, "b": 7.799, "c": 7.845, "beta": 90.85}, "sites": [["Rb", "4e", 0.4819, 0.2051, 0.247], ["Mn", "2a", 0, 0, 0], ["Mn", "2c", 0, 0, 0.5], ["F", "4e", 0.08, 0.515, 0.2329], ["F", "4e", 0.0997, 0.2305, 0.0014], ["F", "4e", 0.2857, 0.5533, 0.9473], ["F", "4e", 0.2848, 0.5668, 0.5461]], "relaxed_in": "r²SCAN+U (U = 1.7 eV on Mn)", "starting_structure": "a measured one from the Crystallography Open Database"}, "values": {"electron_mass_mₑ": 8.6, "electron_masses_by_direction_mₑ": {"along b": 5.8, "along c": 7.5, "normal to the bc plane": 23}, "electron_density_of_states_mass_mₑ": 9.6, "effective_density_of_conduction_states_at_300_K_per_cm3": 7.4e+20, "conduction_bottom_at": "near k = (0, 0.33, 0)", "distance_to_the_next_conduction_band_of_its_spin_eV": 0.0, "distance_to_the_conduction_bottom_of_the_other_spin_eV": 1.78, "hole_mass_mₑ": 4.4, "hole_masses_by_direction_mₑ": {"along b": 2.8, "along c": 3.1, "along a": "over 50"}, "hole_density_of_states_mass_mₑ": 4.1, "effective_density_of_valence_states_at_300_K_per_cm3": 2.1e+20, "valence_top_at": "zone-boundary point k = (0.5, 0, 0)", "distance_to_the_next_valence_band_of_its_spin_eV": 0.43, "distance_to_the_valence_top_of_the_other_spin_eV": 2.31}, "ground_state": {"method": "r²SCAN+U", "program": "dft", "energy_above_hull_meV_per_atom": 0, "magnetic_order": "ferromagnetic", "kind_of_order_is_decided_in_this_method": false}, "notes_on_the_results": {"notes": ["Holes, whose edge lies at the zone-boundary point k = (0.5, 0, 0): 2.83 mₑ along b, 3.13 along c and 63 along a, with a harmonic mean of 4.36. Their density-of-states mass, that of one band with both spins which would hold as many carriers as all their valleys do, is 4.12 mₑ. At the edge's own wavevector, the next band of its spin lies 0.85 eV lower. Among the states within 0.1 eV of the edge, that vertical distance falls to about 0.43 eV. The other spin's edge lies about 2.31 eV lower.", "HSE06 puts the conduction bottom at Γ, so the electrons' masses may differ from these.", "The gap of these bands, 2.06 eV, is well under HSE06's, 3.75, but HSE06 can overstate the gaps of such compounds, so either may be the nearer.", "The interpolation failed our checks on a uniform k-mesh of 144 points, so these masses are from one of 384, with any finer points near the band edges.", "A check of the slopes at some points suggests that the interpolation makes the electrons about 7% too light.", "The remaining notes are on the crystal's structure and ground state.", "The magnetic order is undecided, since the lowest states are too close to rank with confidence."], "on_the_method": {"known_error": "We have no test on magnets or on bands as narrow as its electrons' and holes', whose masses depend strongly on the functional and the U, and whose real carriers often hop as small polarons."}}, "run_times": {"this_property": ["r²SCAN+U single point with band energies, 20 runs (24 atoms, 128 k-points, spin-polarised): from 27 s (bands at 1 k-point) to 90 s (bands at 320 k-points) on 16 vCPUs (AMD EPYC), summing to 22 min.", "BoltzTraP2, band interpolation and Boltzmann transport (24 atoms, 6 bands, 832 irreducible k-points): 21 s on 4 vCPUs (Intel Xeon).", "BoltzTraP2, band interpolation and Boltzmann transport (24 atoms, 6 bands, 2,357 irreducible k-points): 2.0 min on 32 vCPUs (Intel Xeon).", "Together these used 7.0 vCPU-hours."]}}